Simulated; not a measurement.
{"formula": "C12H17NS", "space_group": "P2_1", "property": "effective masses", "method": {"name": "r²SCAN+rVV10 without spin–orbit coupling or phonons, as the bare bands' conductivity masses, averaged over each edge's carriers at 300 K", "program": "The DFT code and BoltzTraP2 26.3.1"}, "notes": ["A carrier's mass is the harmonic mean over directions.", "The distance to the next band is the least at one k-point, among the states within 0.1 eV of the edge.", "A density-of-states mass gives the effective density of states at 300 K, and can lie under the conductivity mass where a band isn't parabolic.", "Values are capped at 50 mₑ. A heavier mass is only rough, and the interpolation's noise can make it far too light.", "Coordinates of k are in the reciprocal axes of the conventional cell.", "The remaining notes are on the crystal's structure and ground state.", "In a crystal of molecules, the gap in r²SCAN+rVV10 was typically 35 to 45% narrower than by G₀W₀ in our tests."], "values": {"electron_mass_mₑ": 8.8, "electron_masses_by_direction_mₑ": {"along b": 6.0, "at 6° from the normal to the bc plane": 9.3, "at 6° from c": 15}, "electron_density_of_states_mass_mₑ": 7.4, "effective_density_of_conduction_states_at_300_K_per_cm3": 5e+20, "conduction_bottom_at": "zone-boundary point k = (0, 0, 0.5)", "distance_to_the_next_conduction_band_eV": 0.0, "hole_mass_mₑ": 5.1, "hole_masses_by_direction_mₑ": {"along a": 1.8, "along b": 33, "normal to the ab plane": "over 50"}, "hole_density_of_states_mass_mₑ": 11, "effective_density_of_valence_states_at_300_K_per_cm3": 9.4e+20, "valence_top_at": "zone-boundary point k = (0.5, 0.5, −0.5)", "distance_to_the_next_valence_band_eV": 0.0}, "structure": {"cell": {"a": 7.179, "b": 7.769, "c": 9.88, "beta": 102.66}, "sites": [["C", "2a", 0.0157, 0, 0.1221], ["C", "2a", 0.0975, 0.1627, 0.1376], ["C", "2a", 0.1094, 0.8644, 0.2008], ["C", "2a", 0.1148, 0.5578, 0.5492], ["C", "2a", 0.2664, 0.8221, 0.664], ["C", "2a", 0.2707, 0.1931, 0.2311], ["C", "2a", 0.2825, 0.8922, 0.293], ["C", "2a", 0.2901, 0.6286, 0.6491], ["C", "2a", 0.3624, 0.1108, 0.7595], ["C", "2a", 0.3672, 0.0556, 0.3096], ["C", "2a", 0.4121, 0.9195, 0.7728], ["C", "2a", 0.4184, 0.8569, 0.9196], ["H", "2a", -0.0139, 0.5878, 0.5862], ["H", "2a", 0.0257, 0.2701, 0.0783], ["H", "2a", 0.051, 0.7352, 0.1888], ["H", "2a", 0.1188, 0.4803, 0.9516], ["H", "2a", 0.1017, 0.6144, 0.4462], ["H", "2a", 0.1232, 0.418, 0.5396], ["H", "2a", 0.1268, 0.8428, 0.6897], ["H", "2a", 0.2238, 0.1305, 0.7859], ["H", "2a", 0.2595, 0.8815, 0.5626], ["H", "2a", 0.2777, 0.8703, 0.9442], ["H", "2a", 0.2999, 0.5666, 0.7505], ["H", "2a", 0.3553, 0.7863, 0.3543], ["H", "2a", 0.3521, 0.1557, 0.6532], ["H", "2a", 0.4291, 0.479, 0.5305], ["H", "2a", 0.468, 0.1889, 0.8291], ["H", "2a", 0.4613, 0.7221, 0.9327], ["H", "2a", 0.4799, 0.4323, 0.005], ["N", "2a", 0.4602, 0.5816, 0.5954], ["S", "2a", 0.3449, 0.4082, 0.262]], "relaxed_in": "r²SCAN+rVV10", "starting_structure": "a measured one from the Crystallography Open Database"}, "ground_state": {"method": "r²SCAN+rVV10", "program": "dft", "energy_above_hull_meV_per_atom": 112, "magnetic_order": "none"}, "notes_on_the_results": {"notes": ["Holes, whose edge lies at the zone-boundary point k = (0.5, 0.5, −0.5): 1.84 mₑ along a, 33.2 along b and 57 normal to the ab plane, with a harmonic mean of 5.08. Their density-of-states mass, with all bands and valleys, is 11.2 mₑ. Two bands meet at the edge, to within 5 meV."], "on_the_method": {"known_error": "We have no test on crystals of molecules or on bands as narrow as its electrons' and holes', whose masses depend strongly on the functional, and whose real carriers often hop as small polarons."}}, "run_times": {"this_property": ["r²SCAN+rVV10 single point with band energies, 5 runs (62 atoms, 24 k-points): from 21 s (bands at 33 k-points) to 2.2 min (bands at 228 k-points) on 16 vCPUs, summing to 5.2 min.", "BoltzTraP2, band interpolation and Boltzmann transport (62 atoms, 8 bands, 487 irreducible k-points): 3 s on 4 vCPUs (Intel Xeon).", "Together these used 83 vCPU-minutes."]}}